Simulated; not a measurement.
{"formula": "K3InO3", "space_group": "P-1", "property": "orbital make-up of the electronic states", "method": {"name": "r²SCAN, with Löwdin's projections of the states", "program": "our DFT code", "known_error": "In our tests on 61 crystals, our DFT code and VASP agreed within 0.05 eV on a centre and 1 point on a share nine times in ten, but another choice of orbitals often changes a share by 10 to 60% of itself, and typically moves a centre by 0.1 eV, or by 0.3 for an early metal's d and 0.7 for a metal's p."}, "notes": ["Our DFT code projects the states on free atoms' orbitals, made orthogonal by Löwdin's method, and our own script averages over energy, so counts and shares are approximate.", "A shell's centre is the mean energy of the middle 80% of its filled states, over all its element's atoms, and its marks are the means around their 10% and 90% points. Its count includes its share of the bonds, so a formally empty shell has one too.", "What a shell has below the lowest energy that is counted, as in the 2s bands of N, O and F, is left out, so its count can be short.", "Energies are from the valence-band top, and states are counted down to −12 eV, or −17 for K 3p and In 5s. A shell may have gaps between its marks, so its centre is a mean and needn't be a level. Weight in a distant band can pull a mark far out, and the centre too.", "The shares of the highest filled and the lowest empty state are means over any states that are degenerate with them. Those within 0.3 eV can differ, since a flatter band nearby can outweigh that state.", "These states are calculated without spin–orbit coupling, which would split In 5p.", "The remaining notes are on the crystal's structure and ground state.", "The gap of an oxide of Zn, Cd, In or tetravalent Sn in r²SCAN is often half the real one."], "caution": "Some of these results are doubtful; see the notes after them.", "values": {"filled_shells": {"K 3p": {"electrons_per_atom": 6.0, "centre_eV": -12.34, "lower_mark_eV": -12.7, "upper_mark_eV": -12.0}, "In 5s": {"electrons_per_atom": 0.7, "centre_eV": -4.08, "lower_mark_eV": -12.3, "upper_mark_eV": -3.1}, "In 5p": {"electrons_per_atom": 0.8, "centre_eV": -1.65, "lower_mark_eV": -2.8, "upper_mark_eV": -0.9}, "O 2p": {"electrons_per_atom": 5.1, "centre_eV": -0.73, "lower_mark_eV": -2.6, "upper_mark_eV": -0.1}}, "shares_within_0.3_eV_of_the_valence_band_top_percent": {"O 2p": 94, "the rest": 5}, "shares_within_0.3_eV_of_the_conduction_band_bottom_percent": {"O 2p": 16, "In 5s": 8, "In 5p": 3, "the rest": 73}, "shares_of_the_highest_filled_state_percent": {"O 2p": 95, "the rest": 4}, "shares_of_the_lowest_empty_state_percent": {"O 2p": 12, "In 5s": 7, "In 5p": 2, "the rest": 78}}, "structure": {"cell": {"a": 6.532, "b": 6.68, "c": 7.203, "alpha": 65.39, "beta": 90.29, "gamma": 85.33}, "sites": [["K", "2i", 0.0651, 0.2602, 0.4396], ["K", "2i", 0.1417, 0.2685, 0.9748], ["K", "2i", 0.4342, 0.7644, 0.7517], ["In", "2i", 0.3658, 0.6778, 0.3197], ["O", "2i", 0.2478, 0.5819, 0.1104], ["O", "2i", 0.2568, 0.96, 0.3419], ["O", "2i", 0.3152, 0.4246, 0.62]], "relaxed_in": "r²SCAN", "starting_structure": "a calculated one from the Open Quantum Materials Database"}, "ground_state": {"method": "r²SCAN", "program": "our DFT code", "energy_above_hull_meV_per_atom": 9, "magnetic_order": "none"}, "notes_on_the_results": {"notes": ["The highest energy at which K 3p holds most of the states is −12.06 eV, with no empty range between that and the next filled states.", "The rest of the states lies in shells that aren't named, such as most elements' outer s, or in no orbital, as between the atoms. At the conduction-band bottom it is so large that the named shells are a poor description. Most metals' empty p shells aren't projected on, so their neighbours' counts and shares take in part of that weight."]}, "run_times": {"this_property": ["Our DFT code, r²SCAN single point with density of states (14 atoms, 4×4×4 k-mesh, 9×9×9 k-mesh for the density of states): 29 s on 16 vCPUs (AMD EPYC)."]}}